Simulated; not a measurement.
{"formula": "Ti3Ir2Au3", "space_group": "P-62m", "property": "relaxed structure and formation energy", "method": {"name": "r²SCAN", "program": "our DFT code", "known_error": "On alloys and other crystals with few anions or none in our tests, it missed measured formation enthalpies by 0.05 eV per atom and volumes by 1.5% on average. Its competing phases and elements may have used any of our builds. Put on one zero, their energies agreed within 0.13 meV per atom in nine of ten, but about one magnetic run in fifty ended in another state."}, "notes": ["A learned potential took the relaxation's first steps, and DFT finished it. No distortion of lower symmetry was looked for, except any that an order of spins or orbitals brings, so the crystal may be unstable against one.", "The values with spin–orbit coupling rest on a further run, with no atom moved. All the others leave it out. In our tests on six compounds, our DFT code and VASP differed by 0.01 eV per atom on average in the coupling's effect on the formation energy.", "The hull is built from a list of measured and predicted phases of these elements, in the same method. Most of those were relaxed by a learned potential and then loosely by DFT, which in a few left the potential's cell as it was.", "In our tests the cohesive energies of 22 transition metals missed by 0.4 eV per atom on average, and a compound carries its elements' errors in proportion.", "The states at the Fermi level are averaged over about 0.1 eV.", "The formation energy is relative to ω-Ti (lower in r²SCAN than its usual form), fcc Ir and fcc Au.", "Our list of phases has no other structure of this formula, so none was compared."], "values": {"formation_energy_eV_per_atom": -0.658, "energy_above_hull_meV_per_atom": 24, "cohesive_energy_eV_per_atom": 5.48, "band_gap_eV": 0.0, "states_at_fermi_level_per_eV_per_atom": 0.64, "unenhanced_sommerfeld_coefficient_mJ_per_K2_per_mol_of_atoms": 1.51, "density_g_per_cm3": 14.25, "volume_Å3_per_atom": 16.3, "magnetic_order": "none", "formation_energy_with_spin_orbit_eV_per_atom": -0.671, "band_gap_with_spin_orbit_eV": 0.0, "states_at_fermi_level_with_spin_orbit_per_eV_per_atom": 0.66, "dimensions_of_bonding": 3, "is_polar": false, "nearest_neighbours_Å": {"Ti–Ir": 2.61, "Ir–Au": 2.83}, "neighbours": {"Ti": "4 Ir at 2.61 Å, 2 Ti at 2.95 Å and 6 Au (4 at 2.95 and 2 at 2.96 Å)", "Ir": "6 Ti at 2.61 Å, 3 Au at 2.83 Å and 2 Ir at 2.95 Å", "Au": "2 Ir at 2.83 Å, 4 Au (2 at 2.84 and 2 at 2.95 Å) and 6 Ti (4 at 2.95 and 2 at 2.96 Å)"}, "lowest_mixture_of_other_formulas": [{"formula": "TiAu2", "space_group": "Cmcm", "share_of_atoms": 0.562, "formation_energy_eV_per_atom": -0.489, "structure_is_from": "our own calculations"}, {"formula": "Ti3Ir4", "space_group": "P-1", "share_of_atoms": 0.438, "formation_energy_eV_per_atom": -0.93, "structure_is_by_analogy": true}], "energy_above_that_mixture_meV_per_atom": 24}, "structure": {"cell": {"a": 7.145, "c": 2.95}, "sites": [["Ti", "3f", 0.4121, 0, 0], ["Ir", "2d", "1/3", "2/3", 0.5], ["Au", "3g", 0.7706, 0, 0.5]], "relaxed_in": "r²SCAN", "before_relaxation": {"source": "a guess, made by putting other elements into a known structure and scaling its cell", "space_group": "P-62m", "cell": {"a": 6.948, "c": 3.173}, "sites": [["Ti", "3f", 0.4213, 0, 0], ["Ir", "2d", "1/3", "2/3", 0.5], ["Au", "3g", 0.7655, 0, 0.5]]}}, "notes_on_the_results": {"notes": ["No lower state came from starting with parallel or opposed spins."]}, "run_times": {"relaxation_and_ground_state": ["The learned potential PET-MAD, first guess at the structure, which DFT may not use (8 atoms): 15 s on 4 vCPUs (AMD EPYC).", "Our DFT code, r²SCAN single point, 9 runs: from 9 s (8 atoms, 300 k-points, light settings) to 37 s (16 atoms, 150 k-points, spin-polarised, light settings) on 4 vCPUs (AMD EPYC), summing to 3.1 min.", "Our DFT code, r²SCAN single point, 3 runs (16 atoms, 216 k-points, spin-polarised, light settings): 22 to 23 s each on 16 vCPUs (AMD EPYC), summing to 68 s.", "Our DFT code, r²SCAN relaxation (8 atoms, 351 k-points, 5 steps): 20 s on 4 vCPUs (AMD EPYC).", "Our DFT code, r²SCAN relaxation (8 atoms, 833 k-points, 4 steps): 10 s on 16 vCPUs (AMD EPYC).", "Our DFT code, r²SCAN single point with band energies (8 atoms, 468 k-points, bands at 156 k-points): 30 s on 4 vCPUs (AMD EPYC).", "Our DFT code, r²SCAN single point with density of states (8 atoms, 160 k-points, 1,280-point k-mesh for the density of states): 18 s on 4 vCPUs (AMD EPYC).", "Our DFT code, r²SCAN+SOC single point with density of states (8 atoms, 160 k-points, 1,280-point k-mesh for the density of states): 20 s on 16 vCPUs (AMD EPYC).", "Together these used 44 vCPU-minutes."]}}